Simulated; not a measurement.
{"material": "amorphous Co₆₃Nb₂₀Ta₁₀Fe₇", "nominal_atomic_percent": {"Co": 63.0, "Fe": 7.0, "Nb": 20.0, "Ta": 10.0}, "how_its_cells_were_made": "The learned potential PET-OMat-S 1.0 cooled 4 melts of about 100 atoms (starting temperature 1900 to 2100 K) at 15 to 16 K/ps, with its pressure corrected to DFT's, to 45% of their starting temperature, and then to 300 K in a few ps. VASP, in r²SCAN at one k-point, with collinear spin from a ferromagnetic start, then relaxed each glass's atoms and volume at 0 K. So fast a quench leaves more disorder than a real glass has, and the composition may really crystallise or unmix.", "cell": "Number 3 of 4. One cell's values scatter about the glass's.", "atoms_in_the_cell": {"Co": 62, "Fe": 7, "Nb": 20, "Ta": 10}, "structure": {"method": "A learned potential's quench, relaxed in r²SCAN by VASP.", "cubic_cell_side_angstrom": 10.877, "positions_angstrom": {"Co": [[5.11, 10.65, 1.97], [7.85, 7.86, 4.97], [6.36, 7.63, 7.18], [9.0, 8.77, 6.98], [4.1, 4.95, 9.22], [6.76, 9.27, 3.35], [1.26, 6.25, 6.4], [6.88, 5.34, 4.46], [0.86, 10.78, 8.36], [2.48, 10.48, 6.33], [8.86, 9.99, 4.47], [8.33, 5.14, 10.87], [3.23, 5.73, 4.94], [10.08, 6.18, 1.93], [5.31, 5.69, 2.76], [10.75, 9.05, 1.08], [2.47, 3.31, 8.96], [2.98, 6.84, 2.95], [6.92, 3.61, 6.82], [3.0, 0.9, 9.34], [8.81, 4.96, 8.67], [9.16, 3.17, 7.26], [1.59, 5.19, 2.07], [5.47, 9.16, 8.61], [4.62, 0.33, 7.18], [2.44, 9.58, 2.24], [5.99, 1.64, 5.45], [10.42, 6.45, 10.18], [4.2, 1.91, 3.21], [3.52, 1.8, 5.55], [6.28, 3.28, 2.89], [1.58, 10.18, 10.66], [10.36, 3.99, 3.24], [10.67, 2.39, 5.68], [4.4, 8.97, 6.37], [2.82, 3.6, 0.46], [1.91, 0.67, 3.95], [3.67, 4.03, 2.57], [1.36, 2.63, 2.1], [10.2, 6.74, 7.67], [6.53, 6.76, 0.57], [9.58, 2.81, 9.8], [3.96, 9.59, 10.88], [0.66, 0.46, 1.66], [5.35, 5.38, 6.68], [1.55, 6.93, 8.77], [0.17, 9.8, 3.4], [0.79, 7.66, 2.75], [8.49, 1.13, 5.73], [3.76, 5.87, 0.86], [9.22, 6.01, 4.11], [4.56, 2.68, 10.21], [7.02, 1.25, 7.66], [6.35, 5.43, 8.85], [10.06, 0.12, 10.59], [8.95, 10.47, 1.9], [0.92, 8.52, 7.1], [10.36, 7.84, 5.17], [0.83, 5.9, 4.16], [7.87, 0.73, 10.32], [9.27, 8.28, 2.94], [1.89, 5.35, 10.3]], "Fe": [[8.83, 7.72, 0.66], [10.41, 4.78, 5.81], [7.71, 9.93, 8.72], [7.28, 7.08, 2.72], [2.81, 4.43, 6.89], [6.01, 1.72, 1.07], [8.02, 4.83, 2.26]], "Nb": [[10.75, 4.19, 0.6], [3.59, 6.92, 7.27], [7.16, 3.0, 9.46], [4.75, 7.32, 9.95], [8.56, 2.38, 1.33], [5.39, 0.47, 9.62], [5.3, 7.36, 4.81], [0.9, 1.84, 10.2], [3.2, 1.01, 1.09], [10.52, 8.85, 9.32], [2.22, 8.48, 4.81], [4.73, 8.18, 2.01], [4.86, 3.82, 4.91], [2.9, 9.36, 8.58], [7.9, 7.38, 9.18], [1.71, 1.88, 7.1], [1.81, 3.43, 4.43], [6.75, 10.02, 6.11], [8.27, 3.31, 4.6], [10.15, 1.39, 3.51]], "Ta": [[4.4, 10.51, 4.39], [9.52, 0.89, 8.12], [8.05, 5.95, 6.55], [1.99, 7.73, 0.4], [4.7, 2.75, 7.72], [6.89, 9.49, 0.59], [5.8, 4.38, 0.62], [0.34, 4.42, 8.42], [0.02, 10.51, 5.84], [7.06, 0.81, 3.38]]}}, "density": {"method": "The volume that VASP's r²SCAN gave after the learned potential's quench.", "known_error": "Against 31 measured amorphous metals it was 3% high on average, and its root-mean-square error in a change was 9%.", "g_per_cm3": 9.95}}